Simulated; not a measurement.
{"formula": "GdB3O6", "space_group": "C2/c", "property": "orbital make-up of the electronic states", "method": {"name": "r²SCAN, with Löwdin's projections of the states", "program": "our DFT code", "known_error": "In our tests on 61 crystals, our DFT code and VASP agreed within 0.05 eV on a centre and 1 point on a share nine times in ten, but another choice of orbitals often changes a share by 10 to 60% of itself, and typically moves a centre by 0.1 eV, or by 0.3 for an early metal's d and 0.7 for a metal's p."}, "notes": ["Our DFT code projects the states on free atoms' orbitals, made orthogonal by Löwdin's method, and our own script averages over energy, so counts and shares are approximate.", "A shell's centre is the mean energy of the middle 80% of its filled states, over all its element's atoms, and its marks are the means around their 10% and 90% points. Its count includes its share of the bonds, so a formally empty shell has one too.", "What a shell has below the lowest energy that is counted, as in the 2s bands of N, O and F, is left out, so its count can be short.", "r²SCAN puts Gd's filled 4f states about 3 eV too high, and its empty ones too low.", "Energies are from the valence-band top, and states are counted down to −12 eV. A shell may have gaps between its marks, so its centre is a mean and needn't be a level. Weight in a distant band can pull a mark far out, and the centre too.", "The shares of the highest filled and the lowest empty state are means over any states that are degenerate with them. Those within 0.3 eV can differ, since a flatter band nearby can outweigh that state.", "The rest of the states lies in shells that aren't named, such as most elements' outer s, or in no orbital, as between the atoms. Most metals' empty p shells aren't projected on, so their neighbours' counts and shares take in part of that weight.", "The d shell of Gd is wide enough to take in part of the neighbours' states, so its weight in the filled states can be too high.", "These states are calculated without spin–orbit coupling, which would split Gd 4f.", "The remaining notes are on the crystal's structure and ground state.", "The gap in r²SCAN is typically 20 to 30% too narrow, by our tests.", "r²SCAN can choose the wrong magnetic order, or give one to a crystal that really has none."], "caution": "The crystal's structure or ground state is in some doubt; see the notes after the results.", "values": {"filled_shells": {"Gd 5d": {"electrons_per_atom": 1.1, "centre_eV": -3.2, "lower_mark_eV": -5.9, "upper_mark_eV": -1.1}, "Gd 4f": {"electrons_per_atom": 7.1, "centre_eV": -2.64, "lower_mark_eV": -2.9, "upper_mark_eV": -2.2}, "B 2p": {"electrons_per_atom": 1.1, "centre_eV": -5.52, "lower_mark_eV": -8.4, "upper_mark_eV": -2.4}, "O 2p": {"electrons_per_atom": 4.9, "centre_eV": -3.27, "lower_mark_eV": -7.4, "upper_mark_eV": -0.9}}, "shares_within_0.3_eV_of_the_valence_band_top_percent": {"O 2p": 96, "Gd 4f": 1, "Gd 5d": 1, "B 2p": 1, "the rest": 1}, "shares_within_0.3_eV_of_the_conduction_band_bottom_percent": {"Gd 4f": 98, "O 2p": 1, "the rest": 1}, "shares_of_the_highest_filled_state_percent": {"O 2p": 95, "Gd 4f": 3, "Gd 5d": 1, "the rest": 1}, "shares_of_the_lowest_empty_state_percent": {"Gd 4f": 98, "Gd 5d": 1, "the rest": 1}, "other_spins_edge_below_the_valence_band_top_eV": 0.1, "other_spins_edge_above_the_conduction_band_bottom_eV": 1.57, "top_and_bottom_have_opposite_spins": true}, "structure": {"cell": {"a": 9.686, "b": 8.031, "c": 6.251, "beta": 126.31}, "sites": [["Gd", "4e", 0, 0.2021, 0.25], ["B", "4e", 0, 0.7794, 0.25], ["B", "8f", 0.2255, 0.4354, 0.0879], ["O", "8f", 0.1014, 0.3136, -0.0048], ["O", "8f", 0.1048, 0.1106, 0.7079], ["O", "8f", 0.2009, 0.408, 0.5046]], "relaxed_in": "r²SCAN", "starting_structure": "a measured one from the Crystallography Open Database"}, "ground_state": {"method": "r²SCAN", "program": "our DFT code", "energy_above_hull_meV_per_atom": 2, "magnetic_order": "ferromagnetic", "kind_of_order_is_decided_in_this_method": false}, "notes_on_the_results": {"notes": ["The remaining notes are on the crystal's structure and ground state.", "The magnetic order is undecided, since the lowest states are too close to rank with confidence.", "The gap depends on the order: in r²SCAN and on the same k-points, another state, with opposed spins and no net moment, has a gap that is 0.08 eV wider."]}, "run_times": {"this_property": ["Our DFT code, r²SCAN single point with density of states (20 atoms, 5×5×5 k-mesh, 1,100-point k-mesh for the density of states, spin-polarised): 74 s on 16 vCPUs (AMD EPYC)."]}}